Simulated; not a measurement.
{"formula": "Sr2NCl", "space_group": "R-3m", "property": "phonon spectrum", "method": {"name": "harmonic phonons by finite displacements in r²SCAN", "program": "The DFT code for the forces and phonopy 4.13 for the interpolation, with our own scripts for the force constants and sums", "known_error": "In our tests of r²SCAN on insulators without moments, the highest optical frequency at Γ, without any longitudinal shift, was typically 1.3% from the measured one (91 crystals) and the entropy at 298 K 1.2% (62), with nine in ten within about 6 and 4%, but one soft polar mode was 30% too low."}, "notes": ["The force constants are from frozen waves at 8 distinct wavevectors, on a superlattice that is at least 15 Å across.", "The LO–TO splitting is from Born charges and ε∞ found by perturbation theory with r²SCAN.", "The optical frequencies at Γ are without the shift of the longitudinal modes.", "The sums over the modes are given whether or not the crystal survives to each temperature, and leave out anharmonicity and thermal expansion.", "An instability between the calculated wavevectors could be missed, as could a weak one to a uniform strain.", "The Debye temperature is that of a Debye spectrum with the same mean frequency, and can lie far from the usual one, which rests on the sound waves.", "The dispersion's lines are in the reciprocal axes of the conventional cell, and run from Γ up to the wave that doubles the primitive cell. A point with * is interpolated, which is least sure for the lowest branches, and can make a real mode imaginary. At ζ = 0 the longitudinal modes have their shift for that direction.", "Wavevectors q are in the reciprocal axes of the conventional cell.", "The remaining notes are on the crystal's structure and ground state.", "The gap in r²SCAN is typically 20 to 30% too narrow, by our tests."], "values": {"has_imaginary_modes": false, "highest_frequency_cm-1": 452, "optical_frequencies_at_gamma_cm-1": [108, 108, 114, 114, 166, 204, 255, 255, 393], "highest_longitudinal_frequency_at_gamma_cm-1": 452, "frequencies_at_zone_boundary_cm-1": {"q = (0, 0, 3/2)": [47, 47, 90, 90, 90, 122, 122, 148, 239, 255, 255, 452], "q = (1/2, 0, 1/2)": [93, 118, 119, 128, 129, 156, 161, 168, 192, 260, 272, 422], "q = (0, 1/2, 1)": [100, 105, 106, 118, 134, 153, 161, 173, 199, 260, 271, 418]}, "dispersion_cm-1": {"(ζ, 0, 0)": {"ζ = 0": [0, 0, 0, 108, 108, 114, 130, 166, 204, 255, 393, 427], "ζ = 3/8*": [87, 98, 116, 128, 137, 148, 153, 169, 186, 259, 296, 424], "ζ = 3/4": [65, 68, 107, 111, 127, 136, 149, 162, 180, 258, 363, 403], "ζ = 9/8*": [54, 58, 77, 95, 111, 123, 133, 156, 201, 256, 342, 426], "ζ = 3/2": [100, 105, 106, 118, 134, 153, 161, 173, 199, 260, 271, 418]}, "(ζ, ζ, 0)": {"ζ = 0": [0, 0, 0, 108, 108, 114, 130, 166, 204, 255, 393, 427], "ζ = 1/6*": [72, 81, 114, 126, 130, 138, 148, 167, 179, 265, 338, 420], "ζ = 1/4": [101, 107, 127, 139, 140, 148, 156, 168, 178, 270, 317, 399], "ζ = 1/3*": [110, 115, 122, 145, 147, 157, 166, 167, 170, 256, 361, 361], "ζ = 1/2": [100, 105, 106, 118, 134, 153, 161, 173, 199, 260, 271, 418]}, "(0, 0, ζ)": {"ζ = 0": [0, 0, 0, 108, 108, 114, 114, 204, 214, 255, 255, 452], "ζ = 3/8*": [16, 16, 29, 105, 105, 117, 117, 191, 223, 255, 255, 452], "ζ = 3/4*": [31, 31, 56, 99, 99, 120, 120, 173, 232, 255, 255, 452], "ζ = 9/8*": [42, 42, 79, 93, 93, 122, 122, 156, 238, 255, 255, 452], "ζ = 3/2": [47, 47, 90, 90, 90, 122, 122, 148, 239, 255, 255, 452]}}, "density_of_states": {"bin_width_cm-1": 25, "percent_of_modes": [0, 1, 4, 8, 18, 17, 18, 8, 0, 0, 9, 2, 3, 2, 2, 2, 6, 1, 0]}, "mean_frequency_cm-1": 182, "mean_frequency_by_element_cm-1": {"Sr": 131, "N": 322, "Cl": 142}, "debye_temperature_of_the_mean_frequency_K": 349, "widest_gap_cm-1": 16, "branch_groups": [{"branches": 9, "range_cm-1": [0, 239], "kinetic_energy_percent": {"Sr": 65, "Cl": 33}}, {"branches": 3, "range_cm-1": [255, 452], "kinetic_energy_percent": {"N": 96}}], "zero_point_energy_meV_per_atom": 33.8, "vibrational_free_energy_meV_per_atom": {"50 K": 33, "100 K": 30, "200 K": 12, "298 K": -17, "600 K": -147, "1000 K": -379}, "vibrational_entropy_J_per_K_mol_atoms": {"50 K": 3.0, "100 K": 10.7, "200 K": 23.5, "298 K": 32.4, "600 K": 49.1, "1000 K": 61.7}, "isochoric_heat_capacity_J_per_K_mol_atoms": {"50 K": 6.9, "100 K": 15.2, "200 K": 21.3, "298 K": 23.1, "600 K": 24.4, "1000 K": 24.8}, "isochoric_specific_heat_at_298_K_J_per_g_K": 0.411, "mean_on_site_force_constant_N_per_m": {"Sr": 101, "N": 91, "Cl": 44}, "rms_displacement_along_one_axis_at_298_K_Å": {"Sr": 0.089, "N": 0.096, "Cl": 0.113}, "rms_displacement_along_one_axis_at_0_K_Å": {"Sr": 0.041, "N": 0.064, "Cl": 0.06}, "rms_displacement_by_axis_at_298_K_Å": {"Sr": {"c": 0.089, "perpendicular to c": 0.089}, "N": {"c": 0.103, "perpendicular to c": 0.093}, "Cl": {"c": 0.102, "perpendicular to c": 0.118}}}, "structure": {"cell": {"a": 3.889, "c": 21.106}, "sites": [["Sr", "6c", 0, 0, 0.2698], ["N", "3a", 0, 0, 0], ["Cl", "3b", 0, 0, 0.5]], "relaxed_in": "r²SCAN", "starting_structure": "a measured one from the Crystallography Open Database"}, "ground_state": {"method": "r²SCAN", "program": "dft", "energy_above_hull_meV_per_atom": 0, "magnetic_order": "none"}, "notes_on_the_results": {"notes": ["The zone's boundary is listed only where a wave doubles the cell. The softest mode there has 94% of its kinetic energy on Sr, and moves the atoms mostly perpendicular to c. Sr moves furthest."]}, "run_times": {"this_property": ["r²SCAN single point, 19 runs: from 7 s (4 atoms, 256 k-points) to 25 s (8 atoms, 128 k-points) on 4 vCPUs (AMD EPYC), summing to 5.1 min.", "r²SCAN single point, 15 runs (16 atoms, 64 k-points): 11 to 30 s each on 16 vCPUs, summing to 3.5 min.", "r²SCAN DFPT permittivity and Born charges with their ground state (4 atoms, 196 k-points, further k-points of its own for the field's response): 13 s on 4 vCPUs (AMD EPYC).", "phonopy, phonon spectrum and thermal properties from given force constants (4 atoms): 2 s on 4 vCPUs (AMD EPYC).", "phonopy, phonon density of states from given force constants (4 atoms): 2 s on 4 vCPUs (AMD EPYC).", "phonopy, phonon dispersion from given force constants (4 atoms): 2 s on 4 vCPUs (AMD EPYC).", "Together these used 78 vCPU-minutes."]}}